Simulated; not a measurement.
{"formula": "LaIr2O6", "space_group": "P-31m", "property": "altermagnetism and spin splitting", "method": {"name": "r²SCAN", "program": "dft", "known_error": "Its classing of a given order agreed with a second analysis for all 137 antiferromagnets in our tests, so it is as sure as the calculated order and structure."}, "notes": ["The values leave out spin–orbit coupling.", "The remaining notes are on the crystal's structure and ground state.", "The ground state's two gaps alone don't show whether spin–orbit coupling has inverted the bands.", "With spin–orbit coupling a gap in r²SCAN is usually too narrow, unless the bands are inverted, so it needn't be nearer the real one than the gap without.", "The magnetic orders were compared without spin–orbit coupling, which is strong on Ir, and can change which is lowest.", "r²SCAN can choose the wrong magnetic order, or give one to a crystal that really has none."], "caution": "The crystal's structure or ground state is in some doubt; see the notes after the results.", "values": {"is_altermagnet": false, "largest_spin_moment_within_a_sphere_μB": 0.63}, "structure": {"cell": {"a": 5.264, "c": 5.112}, "sites": [["La", "1a", 0, 0, 0], ["Ir", "2d", "1/3", "2/3", 0.5], ["O", "6k", 0.3663, 0, 0.2927]], "relaxed_in": "r²SCAN", "starting_structure": "a calculated one from the Alexandria database"}, "ground_state": {"method": "r²SCAN", "program": "dft", "energy_above_hull_meV_per_atom": 56, "magnetic_order": "antiferromagnetic"}, "notes_on_the_results": {"notes": ["In the calculated order, spins are parallel out to 3.04 Å, and opposed in all of the Ir–Ir pairs at 5.11 Å and in none at 5.26 Å. The real crystal's pattern can be another.", "It isn't an altermagnet, since a translation takes one spin's atoms to the other's, which makes the two spins' bands the same at every k-point. None of the orders that were searched is one.", "The remaining notes are on the crystal's structure and ground state.", "Without a U, the gap in r²SCAN of a compound with moments on an open d shell can be several times too narrow."]}}